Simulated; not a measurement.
{"formula": "Ca3Ga2Ge2", "space_group": "C2/m", "property": "optical response and colour of a metal", "method": {"name": "r²SCAN", "program": "dft", "known_error": "In our tests on 21 metals, its reflectance near 633 nm missed the measured one by 4 percentage points in the median, but by 19 to 28 in copper, TiN and AuAl₂, and in an earlier test by 38 in VN."}, "notes": ["The spectrum is that of independent particles, without local fields or spin–orbit coupling. The free electrons' damping isn't calculated, but taken as 0.1 eV. The transitions between bands are smeared by 0.1 eV, and their lifetimes, which would smooth peaks and dips, are left out.", "A reflectance is a flat surface's at normal incidence, and the colour is that of its mirror reflection in daylight. They and ε are means over polarisations. The film is free-standing and has that mean ε, and the sunlight is AM1.5G. The sphere is far smaller than the wavelength, and a value for a range is a mean over photon energy. The dip is the lowest clear local minimum from 390 to 750 nm, and its place is only rough.", "The lowest plasmon is taken as the first energy at which ε₁ rises through zero with an ε₂ under 2, or under 5 if that zero is sharp. The strongest peak of energy loss can lie far higher. Over 8 eV ε₁ often grazes zero, so the plasmon can be many eV wide, and another zero could have counted. Its energy hasn't been tested against measurement."], "caution": "The crystal's structure or ground state is in some doubt; see the notes after the results.", "structure": {"cell": {"a": 10.997, "b": 4.342, "c": 7.799, "beta": 115.15}, "sites": [["Ca", "2a", 0, 0, 0], ["Ca", "4i", 0.1792, 0, 0.6315], ["Ga", "4i", 0.3089, 0, 0.0651], ["Ge", "4i", 0.4714, 0, 0.6515]], "relaxed_in": "r²SCAN", "starting_structure": "a calculated one from the Alexandria database"}, "values": {"unscreened_plasma_energy_of_free_electrons_eV": 3.12, "least_unscreened_plasma_energy_over_polarisations_eV": 2.1, "polarisation_of_plasmon_and_onset": "in the direction in which the crystal conducts best", "lowest_plasmon_eV": 13.21, "interband_onset_eV": null, "reflectance_percent": {"450 nm": 46, "550 nm": 41, "633 nm": 48, "650 nm": 48}, "permittivity_at_633_nm": {"ε1": 4.8, "ε2": 17}, "dip_in_reflectance": {"wavelength_nm": 530, "reflectance_percent": 41}, "interband_ε2": {"0.5 eV": 9.3, "0.75 eV": 11, "1 eV": 12, "1.25 eV": 11, "1.5 eV": 13, "2 eV": 16, "3 eV": 13, "5 eV": 6.9}, "colour_CIELAB": {"L*": 72, "a*": 6, "b*": -3, "C*": 6}, "sunlight_absorbed_by_an_opaque_piece_percent": 54, "daylight_through_a_10_nm_film_percent": 32, "width_of_hyperbolic_range_eV": 0.3, "absorption_of_a_small_sphere_in_water_um2_per_um3": {"400 to 700 nm": 14, "700 to 1350 nm": 6.2}, "mean_interband_ε2_from_800_to_2500_nm": 11}, "ground_state": {"method": "r²SCAN", "program": "dft", "energy_above_hull_meV_per_atom": 57, "magnetic_order": "none"}, "notes_on_the_results": {"notes": ["The free electrons' plasma energy is 3.12 eV (4.1 along b, 2.8 at 11° from c and 2.1 at 14° from a). The plasmon is given for light polarised in the direction in which the crystal conducts best. That polarisation's ε₁ first rises through zero at 1.23 eV, but with an ε₂ of 5.3 that is too damped to count as a plasmon. The lowest zero that is sharp, or has little loss, is the plasmon at 13.21 eV.", "Up to 8 eV, the mean ε₂ of the transitions between bands has local peaks of 18 at 1.8 eV and 16 at 2.6 eV. For light polarised in the direction in which the crystal conducts best, the ε₂ of the transitions between bands is already over 1 at 0.3 eV, the lowest energy that is looked at, so no onset is given. A clear window, in which it stays under 1 just above the plasmon, is looked for only where the plasmon lies under 5 eV.", "At 633 nm, by axis, ε is −0.04 + 22i at 11° from c, 3.6 + 16i along b and 11 + 14i at 14° from a. Depending on the polarisation, the reflectance runs from 42 to 56%, a contrast of 14 points.", "Between 0.5 and 5 eV, a small sphere of it in water absorbs with its most prominent peak at 1.20 eV, where its cross-section for each volume is 8.8 μm² per μm³ and ε is −0.68 + 5.7i for the polarisation that absorbs most. By 5 eV that cross-section has risen further, to 70. The sphere's plasmon needs ε₁ near −3.5 and a small ε₂.", "From 0.60 eV to 0.90 eV the crystal is hyperbolic: ε₁ is negative for one polarisation and positive for another, and in both larger in size than ε₂. The loss matters least at 0.75 eV, where ε is −17 + 11i along b and 16 + 10i nearly perpendicular to the bc plane. Its lower end is set by the positive ε₁, and just beyond it ε is 9.8 + 10i nearly perpendicular to the bc plane. Its upper end is set by the negative ε₁, and just beyond it ε is −8.4 + 8.6i along b.", "The remaining notes are on the crystal's structure and ground state.", "The crystal lies 57 meV per atom above another structure of this formula, one built by analogy with a form of Ca₃Al₂Ge₂, in space group Immm."]}, "run_times": {"this_property": ["r²SCAN single point with independent-particle optics (7 atoms, 400 k-points, 200-point k-mesh for the optics, 106 bands, k·p interpolation between the k-points): 61 s on 4 vCPUs (AMD EPYC)."]}}